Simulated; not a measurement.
{"formula": "CdV2(P2O7)2", "space_group": "P-1", "property": "effective masses", "method": {"name": "r²SCAN+U without spin–orbit coupling or phonons, as the bare bands' conductivity masses, averaged over each edge's carriers at 300 K", "program": "The DFT code and BoltzTraP2 26.3.1"}, "notes": ["A carrier's mass is the harmonic mean over directions.", "The distance to the next band is the least at one k-point, among the states within 0.1 eV of the edge.", "A density-of-states mass is that of one band with both spins which would hold as many carriers.", "The moments are held in their order, which a real crystal may have lost at 300 K. Another order, even of nearly the same energy, can halve or double a heavy mass.", "Values are capped at 50 mₑ. A heavier mass is only rough, and the interpolation's noise can make it far too light.", "These masses can depend strongly on the U, and with the same U two codes differed by a quarter in one of our tests. Real carriers in such a crystal may hop as small polarons, which are left out.", "Coordinates of k are in the reciprocal axes of the conventional cell.", "The remaining notes are on the crystal's structure and ground state.", "In our tests on oxides, the gap in r²SCAN with a U missed measured ones by 0.5 eV on average, and was about as often too wide as too narrow.", "r²SCAN+U can choose the wrong magnetic order, or give one to a crystal that really has none."], "caution": "Some of these results are doubtful; see the notes after them.", "structure": {"cell": {"a": 4.794, "b": 7.005, "c": 7.794, "alpha": 89.22, "beta": 87.81, "gamma": 73.06}, "sites": [["Cd", "1a", 0, 0, 0], ["V", "1b", 0, 0, 0.5], ["V", "1e", 0.5, 0.5, 0], ["P", "2i", 0.0323, 0.3847, 0.248], ["P", "2i", 0.3864, 0.2088, 0.7211], ["O", "2i", 0.076, 0.2224, 0.3786], ["O", "2i", 0.105, 0.6681, 0.9149], ["O", "2i", 0.1805, 0.0764, 0.7321], ["O", "2i", 0.1991, 0.4284, 0.6691], ["O", "2i", 0.3093, 0.4405, 0.2082], ["O", "2i", 0.3876, 0.8437, 0.4215], ["O", "2i", 0.492, 0.7768, 0.1011]], "relaxed_in": "r²SCAN+U (U = 1 eV on V)", "starting_structure": "a measured one from the Crystallography Open Database"}, "values": {"electron_mass_mₑ": 28, "electron_masses_by_direction_mₑ": {"at 4° from [11−1]": 11, "at 16° from [1−10]": "over 50", "at 12° from [111]": "over 50"}, "electron_density_of_states_mass_mₑ": 14, "effective_density_of_conduction_states_at_300_K_per_cm3": 1.3e+21, "conduction_bottom_at": "near k = (0.35, 0.21, −0.36)", "distance_to_the_next_conduction_band_of_its_spin_eV": 0.3, "distance_to_the_conduction_bottom_of_the_other_spin_eV": 1.06, "hole_mass_mₑ": 5.5, "hole_masses_by_direction_mₑ": {"at 17° from [1−1−1]": 3.9, "at 24° from the normal to the ac plane": 5.9, "at 25° from a": 8.7}, "hole_density_of_states_mass_mₑ": 2.8, "effective_density_of_valence_states_at_300_K_per_cm3": 1.2e+20, "valence_top_at": "zone-boundary point k = (0.5, 0.5, 0)", "distance_to_the_next_valence_band_of_its_spin_eV": 0.09, "distance_to_the_valence_top_of_the_other_spin_eV": 1.98}, "ground_state": {"method": "r²SCAN+U", "program": "dft", "energy_above_hull_meV_per_atom": 0, "magnetic_order": "ferromagnetic", "kind_of_order_is_decided_in_this_method": false}, "notes_on_the_results": {"notes": ["The conduction band comes within 0.02 eV of its bottom at the zone-boundary point k = (0.5, 0.5, 0) too.", "Electrons, whose edge lies at a point near k = (0.35, 0.21, −0.36): 11.1 mₑ at 4° from [11−1], 74 at 16° from [1−10] and 200 at 12° from [111], with a harmonic mean of 27.5. Their band comes within 0.02 eV of that edge at the zone-boundary point k = (0.5, 0.5, 0), where the gap counts as direct. Their density-of-states mass, that of one band with both spins which would hold as many carriers as all their valleys do, is 13.6 mₑ. At the edge's own wavevector, the next band of its spin lies 0.40 eV higher. Among the states within 0.1 eV of the edge, that vertical distance falls to about 0.30 eV. The other spin's edge lies about 1.06 eV higher.", "The gap of these bands, 1.40 eV, is well under HSE06's, 3.06, but HSE06 can overstate the gaps of such compounds, so either may be the nearer.", "The remaining notes are on the crystal's structure and ground state.", "The magnetic order is undecided, since the lowest states are too close to rank with confidence.", "The gap depends on the order: in r²SCAN+U and on the same k-points, another state, with opposed spins and no net moment, has a gap that is 0.17 eV wider."], "on_the_method": {"known_error": "We have no test on magnets or on bands as narrow as its electrons' and holes', whose masses depend strongly on the functional and the U, and whose real carriers often hop as small polarons."}}, "run_times": {"this_property": ["r²SCAN+U single point with band energies, 5 runs (21 atoms, 192 k-points, spin-polarised): from 29 s (bands at 1 k-point) to 62 s (bands at 320 k-points) on 16 vCPUs (AMD EPYC), summing to 4.1 min.", "BoltzTraP2, band interpolation and Boltzmann transport (21 atoms, 5 bands, 364 irreducible k-points): 5 s on 4 vCPUs (AMD EPYC).", "Together these used 66 vCPU-minutes."]}}